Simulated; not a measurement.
{"formula": "Sc4O", "space_group": "Cmce", "property": "phonon-limited electrical resistivity", "method": {"name": "An attempt at harmonic phonons and their coupling to each spin's electrons by linear response in PBEsol, without spin–orbit coupling, and then at the Boltzmann equation with the spins held as they came out, whose result our own script scales to the converged plasma energies", "program": "dft"}, "notes": ["Magnons and disorder of the spins are left out. They add to the resistivity and mix the two spins' currents, the more so the nearer the ordering temperature is, which isn't calculated here.", "These numbers are for spins that are held in order, which can itself make directions differ. If the real crystal orders only below 300 K, or not at all, then at 300 K its current isn't polarised, and any disordered moments may scatter more than the phonons do.", "It's in PBEsol since we don't run r²SCAN's linear response on magnets.", "The remaining notes are on the crystal's structure and ground state.", "r²SCAN can give a metal moments that are too large, or that the real one lacks, and can choose the wrong order."], "caution": "Some of these results are doubtful; see the notes after them.", "values": {"resistivity_300K_microohm_cm": null}, "structure": {"cell": {"a": 6.4, "b": 11.4, "c": 5.305}, "sites": [["Sc", "8e", 0.25, 0.0706, 0.25], ["Sc", "8f", 0, 0.1681, 0.7818], ["O", "4a", 0, 0, 0]], "relaxed_in": "r²SCAN", "starting_structure": "a calculated one from the Alexandria database"}, "ground_state": {"method": "r²SCAN", "program": "dft", "energy_above_hull_meV_per_atom": 20, "magnetic_order": "ferromagnetic", "kind_of_order_is_decided_in_this_method": false}, "notes_on_the_results": {"notes": ["No value is given. PBEsol loses or turns 44% of its moments, so the response would be of another state than the ground state's. Either state may be the real one.", "Its moments change by 100% with the smearing and k-points of the linear response, so they are too fragile for it. The run's numbers follow all the same. They may be far off.", "The DFT code relaxed the crystal again in PBEsol, starting from the ground state's magnetic order, where its volume is 3.6% smaller and its cell's proportions change by 3%. The moments within its atoms' spheres are 45% below the ground state's, and its net moment is 1.42 μB per formula unit, against the ground state's 2.52. Linear response gave its harmonic phonons and their coupling to each spin's electrons, on a mesh that stands for a supercell 11 Å wide.", "With the spins held as they came out, the Boltzmann equation gives a perfect crystal 91.3 μΩ cm from phonons at 300 K, as the inverse of its mean conductivity. It is 179 along a, 182 along b and 45.9 along c. The mean free path, weighted by the current, is 1.42 nm. That is so short that a real crystal's resistivity would begin to saturate.", "Carriers, in PBEsol: those of each spin have a plasma energy of 1.95 eV and 0.95 states per eV per atom, with λ = 0.62 and λ_tr = 0.64. λ_tr counts each collision by how much it turns the current.", "The two spins conduct alike along every direction, so the current isn't polarised.", "By Drude's formula, the resistivity is scaled from the plasma energies on the Fermi surface's mesh to the converged ones. On half as many points along each axis of that mesh, it differs by up to 4%. For any spin that carries much of the current, the full mesh's density of states is within 3% of the converged one. The phonons' own mesh wasn't refined. The phonons were calculated directly at none of the wavevectors that would double the primitive cell, so an instability there could be missed.", "The remaining notes are on the crystal's structure and ground state.", "The magnetic order is undecided, since the lowest states are too close to rank with confidence."], "on_the_method": {"known_error": "It leaves out magnons and disorder of the spins, and in our tests it gave 0.24 to 0.79 times the measured resistivities of seven magnets that are ordered at 300 K, and Fe's current a polarisation of 21%, against 77% measured in a film (arXiv:2412.20531). Those runs had passed the checks that this one failed."}}, "run_times": {"this_property": ["PBEsol single point (10 atoms, 48 k-points, spin-polarised): 21 s on 4 vCPUs (Intel Xeon).", "PBEsol single point (10 atoms, 504 k-points, spin-polarised): 7 s on 16 vCPUs (AMD EPYC).", "PBEsol relaxation (10 atoms, 192 k-points, spin-polarised, 8 steps): 11 s on 16 vCPUs (AMD EPYC).", "PBEsol DFPT electron–phonon coupling with its ground state and Boltzmann resistivity (10 atoms, 243 k-points, 9-point q-mesh, 4,608-point fine k- and q-mesh, spin-polarised): 5.0 h on 60 vCPUs (Intel Xeon).", "Together these used 298 vCPU-hours."]}}